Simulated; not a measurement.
{"material": "amorphous Lu₀.₉Si₀.₁O₁.₅₅ on Ge", "family": "amorphous insulators on silicon, germanium and other cubic channels", "design": {"channel": "Ge", "host": "Lu", "guest": "Si", "share": 0.1, "nitrogen": 0}, "what": "one cell of amorphous Lu₀.₉Si₀.₁O₁.₅₅", "formula": "Lu36O62Si4", "method": "Quenched from the melt with the learned potential PET-MAD, which also gave the vibrations, and relaxed with its cell in r²SCAN (our DFT code). The gap with vibrations is from one snapshot, so its difference from the gap at rest is noisy. A gap is at Γ. It passes over one filled level for every 20 anions, and up to as many empty ones that are spread over fewer than ten atoms. The optical permittivity is from r²SCAN in VASP.", "check_against_measurements": {"summary": "This method failed its check, against internal photoemission from one group on 12 channels and photoemission from seven groups on silicon. Between channels, a change in the insulator's conduction edge over the channel's valence edge was 0.68 eV off (root mean square), where 0.5 was allowed and predicting no change gives 0.70. A change of insulator was 0.69 eV off for electrons, against 0.64, and 0.87 for holes, against 0.92. Without silica, both were about twice as far off as predicting no change. Against internal photoemission, the conduction edges of insulators other than silica lay 0.5 eV too low on silicon, on average, and 0.5 eV too high on germanium. Barriers for holes were 0.7 eV too high on average, and Al₂O₃'s and HfO₂'s on silicon 0.9 to 2.3 eV too high. Nine of the alloy channels weren't compared, SiGe among them. The channel's gap, which the barrier for electrons subtracts, is unchecked, as are the density, the permittivity and the bonds.", "properties": {}}, "caveats": ["By our own rule, a cell is partly crystallised if its cations' strongest Bragg peak is over half a perfect crystal's. Glassy ones have 0.15 to 0.4 of it, and some lie between.", "The hybrid's gaps of these glasses can miss those of real films by about 2 eV either way. Silica's is 9.9 eV against a measured 8.9 (Afanas'ev and Stesmans, 2000)."], "quench_ps": 13.8, "partly_crystallised": false, "density_g_cm3": 8.475, "optical_permittivity_zz": 3.491, "gap_ev": {"r2scan": 3.744, "hse06": 4.896, "dielectric_dependent_pbe0": 5.967, "dielectric_dependent_pbe0_with_vibrations": 5.637}, "cations": {"Lu": {"anions_around": 6.083, "median_bond_angstrom": 2.227}, "Si": {"anions_around": 4.0, "median_bond_angstrom": 1.635}}, "largest_force_left_ev_angstrom": 0.024, "structure_from_learned_potential": {"lattice_angstrom": [[11.309, 0.0, 0.0], [0.0, 11.309, 0.0], [0.0, 0.0, 11.309]], "sites_fractional": [["O", 0.0545, 0.8999, 0.9212], ["Lu", 0.0632, 0.4838, 0.7412], ["Lu", 0.5654, 0.6977, 0.1947], ["O", 0.3356, 0.714, 0.2207], ["Lu", 0.9144, 0.3683, 0.4935], ["O", 0.2108, 0.1504, 0.6033], ["O", 0.5377, 0.2926, 0.9863], ["Lu", 0.3875, 0.7946, 0.3977], ["O", 0.9106, 0.5917, 0.0509], ["O", 0.8035, 0.255, 0.5988], ["Lu", 0.7036, 0.1721, 0.4504], ["O", 0.5105, 0.1394, 0.3696], ["O", 0.2107, 0.7241, 0.9798], ["O", 0.2433, 0.892, 0.7949], ["Lu", 0.9158, 0.0573, 0.2837], ["Lu", 0.092, 0.5324, 0.3572], ["O", 0.9073, 0.4818, 0.314], ["O", 0.3052, 0.1583, 0.8208], ["Lu", 0.0104, 0.0693, 0.03], ["O", 0.7593, 0.9026, 0.8488], ["O", 0.3962, 0.2917, 0.5122], ["Lu", 0.8596, 0.3304, 0.2118], ["O", 0.4306, 0.3456, 0.2764], ["Si", 0.9226, 0.9762, 0.5755], ["O", 0.9719, 0.0435, 0.692], ["O", 0.0033, 0.005, 0.4589], ["O", 0.281, 0.1822, 0.3476], ["O", 0.3855, 0.4498, 0.9093], ["O", 0.7431, 0.005, 0.3382], ["O", 0.7479, 0.1636, 0.831], ["Lu", 0.2406, 0.3199, 0.9014], ["Lu", 0.5866, 0.3886, 0.1574], ["Lu", 0.2103, 0.0362, 0.4521], ["O", 0.6469, 0.353, 0.4391], ["O", 0.0343, 0.3186, 0.6332], ["O", 0.2405, 0.8923, 0.3463], ["O", 0.0555, 0.9751, 0.1871], ["Lu", 0.406, 0.8535, 0.6892], ["O", 0.2629, 0.9424, 0.0223], ["Lu", 0.4006, 0.6394, 0.9643], ["Si", 0.5094, 0.384, 0.8763], ["O", 0.0053, 0.2185, 0.1579], ["O", 0.5473, 0.8662, 0.3211], ["O", 0.2776, 0.2168, 0.0563], ["O", 0.0243, 0.5365, 0.533], ["Lu", 0.1793, 0.2778, 0.2105], ["Lu", 0.8538, 0.6515, 0.2247], ["O", 0.5671, 0.0379, 0.0509], ["Lu", 0.4138, 0.1508, 0.6571], ["Lu", 0.1793, 0.8313, 0.1903], ["Lu", 0.1509, 0.0666, 0.7571], ["O", 0.548, 0.5282, 0.5993], ["Lu", 0.705, 0.1838, 0.0098], ["Lu", 0.6573, 0.5387, 0.429], ["O", 0.0564, 0.6847, 0.2301], ["Lu", 0.8913, 0.6472, 0.5925], ["O", 0.7359, 0.7836, 0.1581], ["O", 0.7622, 0.3672, 0.0491], ["Lu", 0.642, 0.3543, 0.6342], ["Lu", 0.6118, 0.6519, 0.7246], ["O", 0.2425, 0.4358, 0.6915], ["O", 0.4961, 0.6257, 0.3698], ["O", 0.7797, 0.4987, 0.5774], ["O", 0.9191, 0.8372, 0.6137], ["Lu", 0.3926, 0.0788, 0.9662], ["Lu", 0.5914, 0.0392, 0.2394], ["O", 0.5348, 0.762, 0.0143], ["O", 0.8701, 0.2225, 0.3661], ["Lu", 0.6795, 0.8838, 0.0113], ["O", 0.1206, 0.4584, 0.9224], ["Lu", 0.3588, 0.5298, 0.2712], ["Lu", 0.9096, 0.2321, 0.7541], ["Si", 0.1948, 0.8591, 0.9252], ["Lu", 0.6699, 0.0249, 0.7282], ["Lu", 0.1993, 0.3303, 0.5365], ["Lu", 0.0953, 0.5797, 0.0556], ["O", 0.8302, 0.0504, 0.0783], ["O", 0.781, 0.0045, 0.56], ["O", 0.435, 0.6789, 0.7828], ["O", 0.0631, 0.1786, 0.8779], ["Lu", 0.3608, 0.5555, 0.602], ["O", 0.4946, 0.3102, 0.7556], ["O", 0.1873, 0.4693, 0.1859], ["Lu", 0.9177, 0.8079, 0.807], ["O", 0.6143, 0.4833, 0.8523], ["O", 0.3352, 0.7319, 0.5633], ["O", 0.0906, 0.3408, 0.3807], ["O", 0.2675, 0.5065, 0.4392], ["Lu", 0.8002, 0.5103, 0.9198], ["O", 0.5961, 0.8205, 0.6215], ["O", 0.7866, 0.6637, 0.7896], ["O", 0.8966, 0.4096, 0.8089], ["O", 0.4742, 0.5401, 0.1154], ["Si", 0.4132, 0.2435, 0.378], ["O", 0.3639, 0.9805, 0.5518], ["O", 0.0156, 0.661, 0.7499], ["Lu", 0.6879, 0.8583, 0.4553], ["O", 0.4886, 0.0099, 0.792], ["O", 0.6786, 0.22, 0.2065], ["O", 0.5939, 0.1552, 0.6068], ["O", 0.7827, 0.7008, 0.4238], ["O", 0.6858, 0.5415, 0.2318]]}, "structure_after_r2scan": {"lattice_angstrom": [[11.516, -0.147, 0.187], [-0.147, 11.16, 0.223], [0.187, 0.223, 11.296]], "sites_fractional": [["O", 0.0528, 0.8978, 0.9248], ["Lu", 0.0665, 0.4802, 0.7348], ["Lu", 0.5763, 0.7037, 0.2051], ["O", 0.3381, 0.7171, 0.2159], ["Lu", 0.9156, 0.3644, 0.4909], ["O", 0.2087, 0.1384, 0.6016], ["O", 0.5381, 0.3037, 0.9938], ["Lu", 0.3856, 0.7906, 0.4047], ["O", 0.9118, 0.5933, 0.0434], ["O", 0.8029, 0.2472, 0.5975], ["Lu", 0.6976, 0.1751, 0.4499], ["O", 0.5062, 0.1371, 0.3694], ["O", 0.2091, 0.7233, 0.9827], ["O", 0.2361, 0.8904, 0.7914], ["Lu", 0.9225, 0.0623, 0.2972], ["Lu", 0.0924, 0.5313, 0.3504], ["O", 0.9124, 0.4804, 0.3072], ["O", 0.2966, 0.1578, 0.8192], ["Lu", 0.9985, 0.0651, 0.0326], ["O", 0.7577, 0.8978, 0.8454], ["O", 0.39, 0.2908, 0.5072], ["Lu", 0.8613, 0.3326, 0.2047], ["O", 0.4336, 0.3464, 0.2724], ["Si", 0.9206, 0.976, 0.5775], ["O", 0.9655, 0.0309, 0.6996], ["O", 0.0055, 0.0149, 0.463], ["O", 0.2809, 0.1782, 0.3432], ["O", 0.3971, 0.4701, 0.9122], ["O", 0.745, 0.0082, 0.3366], ["O", 0.7305, 0.1684, 0.8242], ["Lu", 0.2608, 0.3368, 0.8838], ["Lu", 0.5931, 0.3954, 0.1606], ["Lu", 0.2128, 0.0263, 0.4535], ["O", 0.6394, 0.3518, 0.4478], ["O", 0.0329, 0.311, 0.6312], ["O", 0.2277, 0.8708, 0.3605], ["O", 0.0512, 0.9718, 0.1923], ["Lu", 0.4026, 0.8503, 0.6943], ["O", 0.2596, 0.9424, 0.0188], ["Lu", 0.4053, 0.6623, 0.9891], ["Si", 0.5126, 0.3944, 0.8804], ["O", 0.0031, 0.2145, 0.1593], ["O", 0.5498, 0.863, 0.3283], ["O", 0.2788, 0.223, 0.0483], ["O", 0.0255, 0.5373, 0.5304], ["Lu", 0.1788, 0.2756, 0.2025], ["Lu", 0.8591, 0.6525, 0.2181], ["O", 0.5647, 0.0488, 0.052], ["Lu", 0.4082, 0.1486, 0.6567], ["Lu", 0.1784, 0.8306, 0.1937], ["Lu", 0.1429, 0.0657, 0.7641], ["O", 0.5567, 0.5296, 0.6076], ["Lu", 0.6995, 0.1953, 0.0043], ["Lu", 0.6576, 0.5371, 0.4345], ["O", 0.0567, 0.6816, 0.2207], ["Lu", 0.8886, 0.6414, 0.593], ["O", 0.7452, 0.788, 0.1573], ["O", 0.7635, 0.3757, 0.0454], ["Lu", 0.6499, 0.3486, 0.6474], ["Lu", 0.6084, 0.6601, 0.7288], ["O", 0.2466, 0.424, 0.6871], ["O", 0.4876, 0.6149, 0.3788], ["O", 0.7839, 0.488, 0.5707], ["O", 0.9229, 0.8329, 0.6065], ["Lu", 0.3908, 0.0841, 0.9652], ["Lu", 0.5951, 0.0441, 0.2397], ["O", 0.538, 0.7834, 0.0378], ["O", 0.8649, 0.2272, 0.3648], ["Lu", 0.6892, 0.8994, 0.0157], ["O", 0.1247, 0.4521, 0.9158], ["Lu", 0.3584, 0.5288, 0.2643], ["Lu", 0.9043, 0.2234, 0.7546], ["Si", 0.1904, 0.8587, 0.9259], ["Lu", 0.6591, 0.018, 0.7271], ["Lu", 0.1927, 0.32, 0.5305], ["Lu", 0.0936, 0.5746, 0.0457], ["O", 0.8181, 0.0528, 0.0654], ["O", 0.7828, 0.0028, 0.5614], ["O", 0.4554, 0.709, 0.8149], ["O", 0.0449, 0.1709, 0.8774], ["Lu", 0.3742, 0.5302, 0.5758], ["O", 0.4854, 0.3142, 0.7663], ["O", 0.1907, 0.4703, 0.1787], ["Lu", 0.9183, 0.8116, 0.8007], ["O", 0.6264, 0.4815, 0.8451], ["O", 0.3521, 0.7127, 0.5761], ["O", 0.0904, 0.3348, 0.376], ["O", 0.2621, 0.5001, 0.43], ["Lu", 0.8094, 0.515, 0.907], ["O", 0.5945, 0.8345, 0.626], ["O", 0.7854, 0.6661, 0.7726], ["O", 0.8996, 0.4041, 0.804], ["O", 0.4881, 0.5486, 0.1195], ["Si", 0.4108, 0.2405, 0.3745], ["O", 0.3638, 0.9718, 0.5445], ["O", 0.0076, 0.654, 0.7587], ["Lu", 0.6895, 0.8592, 0.458], ["O", 0.4779, 0.0103, 0.7923], ["O", 0.6814, 0.2243, 0.2098], ["O", 0.5883, 0.1553, 0.6103], ["O", 0.7806, 0.7021, 0.4281], ["O", 0.6916, 0.5439, 0.2379]]}, "run_times": ["r²SCAN and HSE06 on the channel's crystal in our DFT code (8 atoms): 44 s on 16 vCPUs (Intel Xeon).", "melt, quench and vibrations of the glass with PET-MAD, 6 runs (102 atoms): 2,100 to 2,197 s each on 4 vCPUs (AMD EPYC).", "r²SCAN relaxation of the glass in our DFT code, 6 runs (102 atoms): 210 to 1,377 s each on 16 vCPUs (AMD EPYC, Intel Xeon).", "levels of the glass in our DFT code, once with HSE06 and twice with dielectric-dependent PBE0, 6 runs (102 atoms): 785 to 1,165 s each on 16 vCPUs (AMD EPYC, Intel Xeon).", "melt and quench of the insulator on the channel with PET-MAD, 10 runs (229 atoms): 571 to 1,456 s each on 16 vCPUs (AMD EPYC, Intel Xeon).", "r²SCAN relaxation of the stack in our DFT code, 10 runs (229 atoms): 419 to 1,132 s each on 16 vCPUs (Intel Xeon)."]}